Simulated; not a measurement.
{"formula": "Cs2Zn3S4", "space_group": "Ibam", "property": "lattice thermal conductivity", "of": {"temperature_K": 300}, "method": {"name": "the phonons' Boltzmann equation with three-phonon, four-phonon and isotope scattering, and wave-like tunnelling between branches, on forces from r²SCAN+rVV10", "program": "The DFT code, phono3py 4.13 and FourPhonon 1.3, with our own scripts for the force constants", "known_error": "In our test of r²SCAN near 300 K on 44 crystals that are bonded in three dimensions, it lay typically 13% above single crystals' measured values and 50% above polycrystals', and one in ten was off by a factor of 2."}, "notes": ["The crystal is taken as perfectly ordered, and any mixing of its elements on one kind of site, as in a solid solution, would usually lower the conductivity, and greatly if their masses differ widely.", "The conductivity is a mean over directions, for the perfect lattice as it is at 0 K, whether or not that survives to this temperature.", "The force constants were fitted to the forces in 78 randomly displaced supercells, with Born charges found by perturbation theory with r²SCAN.", "The strongest bonds set the cubic forces' share, which says little of a loosely held atom.", "The carriers' medians are weighted by the heat that each mode carries, and that of the free path needn't be the product of the other two. These medians follow whichever modes still carry the heat, so more scattering can raise them.", "Branches are counted from the lowest at each wavevector.", "The phonons' mesh has 450 wavevectors, and a listed mode's share of the heat is that of all its equivalent wavevectors together. The modes nearest Γ also stand for the longer waves that the mesh misses, so their shares, and those of the lowest frequencies, depend on the mesh.", "Tunnelling between branches is in the conductivity, and is left out of the shares of the heat and of the medians.", "An element's sites are numbered in the order in which the structure lists them.", "Wavevectors q are in the reciprocal axes of the conventional cell.", "The remaining notes are on the crystal's structure and ground state.", "The gap in r²SCAN+rVV10 is typically 20 to 30% too narrow, by our tests."], "structure": {"cell": {"a": 5.785, "b": 11.265, "c": 13.848}, "sites": [["Cs", "8j", 0.2337, 0.3796, 0], ["Zn", "4a", 0, 0, 0.25], ["Zn", "8g", 0, 0.2743, 0.25], ["S", "16k", 0.2213, 0.1329, 0.1561]], "relaxed_in": "r²SCAN+rVV10", "starting_structure": "a calculated one from the Materials Project"}, "values": {"conductivity_W_per_m_K": 1.9, "conductivity_by_axis_W_per_m_K": {"a": 2.1, "b": 2.0, "c": 1.4}, "isotopically_pure_conductivity_W_per_m_K": 1.9, "conductivity_in_100_nm_grains_W_per_m_K": 1.4, "conductivity_by_axis_within_one_100_nm_grain_W_per_m_K": {"a": 1.6, "b": 1.5, "c": 0.97}, "frequency_below_which_heat_is_carried_in_100_nm_grains_cm-1": {"50%": 45, "90%": 131}, "percent_of_heat_by_the_lowest_three_branches_in_100_nm_grains": 54, "lattice_thermal_diffusivity_mm2_per_s": 1.2, "isochoric_heat_capacity_MJ_per_m3_K": 1.55, "heat_carriers": {"median_free_path_nm": 28, "median_speed_km_per_s": 1.9, "median_lifetime_ps": 13, "percent_of_heat_capacity_that_carries_half_the_heat": 0.96}, "frequency_below_which_heat_is_carried_cm-1": {"50%": 34, "90%": 109}, "percent_of_heat_by_frequency_cm-1": {"0 to 20": 20, "20 to 40": 37, "40 to 60": 17, "60 to 80": 9, "80 to 100": 6, "100 to 120": 4, "120 to 140": 3, "140 to 160": 3, "over 160": 2}, "percent_of_heat_by_branch": {"1": 23, "2": 19, "3": 24, "4": 3, "5": 2, "6": 1, "7 to 54": 29}, "modes_that_carry_the_most_heat": [{"branch": 3, "at": "q = (0, 0, 1/5)", "equivalent_wavevectors": 2, "frequency_cm-1": 16, "speed_km_per_s": 3.4, "lifetime_ps": 110, "percent_of_heat": 4.4}, {"branch": 3, "at": "q = (0, 1/5, 0)", "equivalent_wavevectors": 2, "frequency_cm-1": 22, "speed_km_per_s": 3.6, "lifetime_ps": 46, "percent_of_heat": 2.9}, {"branch": 1, "at": "q = (0, 1/5, 1/5)", "equivalent_wavevectors": 4, "frequency_cm-1": 14, "speed_km_per_s": 1.9, "lifetime_ps": 100, "percent_of_heat": 2.7}, {"branch": 3, "at": "q = (1/9, 1/5, 0)", "equivalent_wavevectors": 4, "frequency_cm-1": 34, "speed_km_per_s": 3.6, "lifetime_ps": 24, "percent_of_heat": 2.5}, {"branch": 3, "at": "q = (1/9, 0, 0)", "equivalent_wavevectors": 2, "frequency_cm-1": 24, "speed_km_per_s": 3.6, "lifetime_ps": 36, "percent_of_heat": 2.5}, {"branch": 3, "at": "q = (1/9, 1/5, 1/5)", "equivalent_wavevectors": 8, "frequency_cm-1": 38, "speed_km_per_s": 3.5, "lifetime_ps": 13, "percent_of_heat": 2.1}, {"branch": 2, "at": "q = (1/9, 0, 0)", "equivalent_wavevectors": 2, "frequency_cm-1": 16, "speed_km_per_s": 2.4, "lifetime_ps": 70, "percent_of_heat": 2.1}, {"branch": 1, "at": "q = (1/9, 0, 1/5)", "equivalent_wavevectors": 4, "frequency_cm-1": 16, "speed_km_per_s": 1.9, "lifetime_ps": 63, "percent_of_heat": 1.9}], "heat_capacity_weighted_anharmonic_linewidth_percent_of_frequency": 2.6, "cubic_forces_at_classical_thermal_displacements_percent_of_harmonic": 24, "four_phonon_percent_of_heat_carrying_phonons_scattering": 9, "tunnelling_percent_of_conductivity": 9}, "ground_state": {"method": "r²SCAN+rVV10", "program": "dft", "energy_above_hull_meV_per_atom": 0, "magnetic_order": "none"}, "notes_on_the_results": {"notes": ["The conductivity would be 11% higher without four-phonon scattering, and 1% lower in the relaxation-time approximation.", "Our own correction for the longest sound waves, which phono3py's mesh samples poorly, gives 12% of the conductivity.", "The grains' walls are taken to scatter every phonon. The conductivity in grains includes 0.17 W/(m K) of tunnelling, which was calculated again with the walls' scattering added to the modes' widths. The values by axis within one grain include tunnelling.", "Tunnelling isn't calculated again for the mean values without four-phonon scattering and with one isotope of each element, but is held at 0.17 W/(m K).", "By the fitted force constants, the lowest optical mode at Γ is 52 cm⁻¹, moving the atoms mostly along c, with 88% of its kinetic energy on Cs; and the lowest mode of the waves that double the cell, at q = (0, 1/2, 1/2), is 33 cm⁻¹, with 56% of its kinetic energy on Cs, 26% on Zn (18% on Zn2) and 18% on S. Under 40 cm⁻¹ the fit can be off by tens of cm⁻¹, and can hide a weak instability. A mode can be low because its atoms are heavy, so these shares needn't show which atom is held most loosely.", "A separate calculation of its harmonic spectrum, by frozen waves, found no imaginary mode at its own wavevectors."]}, "run_times": {"this_property": ["Drawing of randomly displaced supercells: 3 s on 4 vCPUs (AMD EPYC).", "r²SCAN+rVV10 single point, 82 runs: from 7 s (54 atoms, 2×2×2 k-mesh) to 34 s (90 atoms, 9 k-points) on 16 vCPUs (AMD EPYC), summing to 22 min.", "r²SCAN DFPT permittivity and Born charges with their ground state (18 atoms, 24 k-points, further k-points of its own for the field's response): 26 s on 16 vCPUs (AMD EPYC).", "phono3py and FourPhonon, phonon Boltzmann transport with three-phonon scattering and randomly sampled four-phonon processes, after a fit of force constants to given forces (18 atoms, 450 three-phonon q-points): 3.5 min on 16 vCPUs (Intel Xeon).", "Together these used 6.8 vCPU-hours."]}}